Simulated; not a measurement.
{"formula": "Co2(OH)3Cl", "space_group": "C2/m", "property": "lattice thermal conductivity", "of": {"temperature_K": 300}, "method": {"name": "the phonons' Boltzmann equation with three-phonon, four-phonon and isotope scattering but none by spins, and wave-like tunnelling between branches, on forces from r²SCAN+U", "program": "The DFT code, and phono3py 4.13, with our own scripts for the force constants, the four-phonon rates and the isotopes' scattering", "known_error": "In our test of r²SCAN near 300 K on 44 crystals that are bonded in three dimensions, it lay typically 13% above single crystals' measured values and 50% above polycrystals', and one in ten was off by a factor of 2. None of those was a metal or a magnet, or held hydrogen. Our first tests had four-phonon rates from the quartic constants alone. With this record's method, on r²SCAN's or r²SCAN+rVV10's forces from the DFT code, 68 crystals' conductivities near 300 K lay a median of 12% above their measured values, and missed them by a factor of 1.3 on average. Most of those have no molecular ion."}, "notes": ["The crystal is taken as perfectly ordered, and any mixing of its elements on one kind of site, as in a solid solution, would usually lower the conductivity, and greatly if their masses differ widely.", "The conductivity is a mean over directions, for the perfect lattice as it is at 0 K, whether or not that survives to this temperature.", "The force constants were fitted to the forces in 78 randomly displaced supercells, with Born charges found by perturbation theory with PBEsol+U, on the crystal as relaxed in that, with a U of 3.32 eV on Co.", "The forces are those of the ferrimagnetic state that was calculated, at 0 K. Heat that the spins carry is left out, and so is their scattering of phonons. That scattering would lower the lattice's part, above all where the spins are disordered. In our test at 300 K, MnF₂, MnO and MnTe, and NiO and Fe₂O₃ with a U, came out at 0.7 to 1.4 times their measured conductivities, but Cr₂O₃ at 3.4 times.", "The strongest bonds set the cubic forces' share, which says little of a loosely held atom.", "The carriers' medians are weighted by the heat that each mode carries, and that of the free path needn't be the product of the other two. These medians follow whichever modes still carry the heat, so more scattering can raise them.", "Branches are counted from the lowest at each wavevector.", "The phonons' mesh has 490 wavevectors, and a listed mode's share of the heat is that of all its equivalent wavevectors together. The modes nearest Γ also stand for the longer waves that the mesh misses, so their shares, and those of the lowest frequencies, depend on the mesh.", "Tunnelling between branches is in the conductivity, and is left out of the shares of the heat and of the medians.", "Hydrogen's zero-point motion is large, and its effect on the force constants is left out. In our test, r²SCAN gave LiH 1.5 times its measured conductivity, and NaH 3 times a pressed pellet's.", "An element's sites are numbered in the order in which the structure lists them.", "The heat capacity and the diffusivity too are the vibrations' alone.", "Wavevectors q are in the reciprocal axes of the conventional cell.", "The remaining notes are on the crystal's structure and ground state.", "In our tests on oxides, the gap in r²SCAN with a U missed measured ones by 0.5 eV on average, and was about as often too wide as too narrow.", "r²SCAN+U can choose the wrong magnetic order, or give one to a crystal that really has none.", "With a U, an order of the d orbitals can distort a crystal far more than it really does."], "caution": "Some of these results are doubtful; see the notes after them.", "values": {"conductivity_W_per_m_K": 4.6, "conductivity_by_axis_W_per_m_K": {"a": 5.3, "b": 4.1, "c": 4.9}, "principal_conductivities_W_per_m_K": [4.1, 4.3, 5.4], "isotopically_pure_conductivity_W_per_m_K": 4.6, "conductivity_in_100_nm_grains_W_per_m_K": 3.4, "conductivity_by_axis_within_one_100_nm_grain_W_per_m_K": {"a": 4.0, "b": 3.0, "c": 3.7}, "frequency_below_which_heat_is_carried_in_100_nm_grains_cm-1": {"50%": 72, "90%": 192}, "percent_of_heat_by_the_lowest_three_branches_in_100_nm_grains": 72, "lattice_thermal_diffusivity_mm2_per_s": 1.9, "isochoric_heat_capacity_MJ_per_m3_K": 2.47, "heat_carriers": {"median_free_path_nm": 25, "median_speed_km_per_s": 2.8, "median_lifetime_ps": 7.7, "percent_of_heat_capacity_that_carries_half_the_heat": 1.2}, "frequency_below_which_heat_is_carried_cm-1": {"50%": 65, "90%": 146}, "percent_of_heat_by_frequency_cm-1": {"0 to 25": 11, "25 to 50": 23, "50 to 75": 27, "75 to 100": 17, "100 to 125": 9, "125 to 150": 3, "150 to 175": 1, "175 to 200": 2, "200 to 225": 1, "225 to 250": 1, "over 250": 5}, "percent_of_heat_by_branch": {"1": 24, "2": 29, "3": 27, "4": 2, "5": 2, "6": 5, "7 to 54": 12}, "modes_that_carry_the_most_heat": [{"branch": 3, "at": "q = (0, 1/7, 0)", "equivalent_wavevectors": 2, "frequency_cm-1": 35, "speed_km_per_s": 4.9, "lifetime_ps": 31, "percent_of_heat": 2.6}, {"branch": 3, "at": "q = (1/5, 1/7, 0)", "equivalent_wavevectors": 4, "frequency_cm-1": 56, "speed_km_per_s": 5.3, "lifetime_ps": 14, "percent_of_heat": 2.4}, {"branch": 3, "at": "q = (1/5, 0, −1/7)", "equivalent_wavevectors": 2, "frequency_cm-1": 44, "speed_km_per_s": 5.2, "lifetime_ps": 21, "percent_of_heat": 2.3}, {"branch": 1, "at": "q = (1/5, 0, 0)", "equivalent_wavevectors": 2, "frequency_cm-1": 19, "speed_km_per_s": 3.0, "lifetime_ps": 63, "percent_of_heat": 2.0}, {"branch": 3, "at": "q = (0, 0, 1/7)", "equivalent_wavevectors": 2, "frequency_cm-1": 48, "speed_km_per_s": 5.4, "lifetime_ps": 18, "percent_of_heat": 2.0}, {"branch": 2, "at": "q = (1/5, 0, 0)", "equivalent_wavevectors": 2, "frequency_cm-1": 24, "speed_km_per_s": 3.3, "lifetime_ps": 51, "percent_of_heat": 1.9}, {"branch": 3, "at": "q = (0, 1/7, 1/7)", "equivalent_wavevectors": 4, "frequency_cm-1": 54, "speed_km_per_s": 4.6, "lifetime_ps": 14, "percent_of_heat": 1.8}, {"branch": 2, "at": "q = (0, 1/7, 0)", "equivalent_wavevectors": 2, "frequency_cm-1": 23, "speed_km_per_s": 3.3, "lifetime_ps": 46, "percent_of_heat": 1.7}], "heat_capacity_weighted_anharmonic_linewidth_percent_of_frequency": 2.3, "cubic_forces_at_classical_thermal_displacements_percent_of_harmonic": 19, "four_phonon_percent_of_heat_carrying_phonons_scattering": 9, "tunnelling_percent_of_conductivity": 6}, "structure": {"cell": {"a": 10.385, "b": 6.887, "c": 6.219, "beta": 118.01}, "sites": [["Co", "2a", 0, 0, 0], ["Co", "2c", 0, 0, 0.5], ["Co", "4e", 0.25, 0.25, 0], ["O", "4i", 0.2322, 0, 0.1624], ["O", "8j", 0.0329, 0.1964, 0.7708], ["H", "4i", 0.2732, 0, 0.3376], ["H", "8j", 0.0341, 0.3042, 0.2716], ["Cl", "4i", 0.2827, 0, 0.7149]], "relaxed_in": "r²SCAN+U (U = 2.3 eV on Co)", "starting_structure": "a calculated one from the Materials Cloud three-dimensional crystals database, as copied in the data set Massive Atomic Diversity"}, "ground_state": {"method": "r²SCAN+U", "program": "dft", "energy_above_hull_meV_per_atom": 0, "magnetic_order": "ferrimagnetic", "kind_of_order_is_decided_in_this_method": false}, "notes_on_the_results": {"notes": ["Those differ slightly, which adds to the error of any difference between the runs, and can by itself fail a check.", "The isotopes' scattering is by Tamura's formula, with each atom's density of modes from our own sum over 18,518 wavevectors, in place of phono3py's widths.", "The four-phonon rates are our own sum of the golden rule. Beside the quartic constants, their amplitude has the cubic ones in second order, which cancel much of the quartic term where stiff bonds swing.", "Resonances, which the three-phonon rates already count, are subtracted from the four-phonon ones, and a rate that then falls below zero is set to zero.", "The direction of the lowest principal value lies along b.", "The conductivity would be 10% higher without four-phonon scattering, and 1% lower in the relaxation-time approximation.", "Our own correction for the longest sound waves, which phono3py's mesh samples poorly, gives 12% of the conductivity.", "The grains' walls are taken to scatter every phonon. The conductivity in grains includes 0.28 W/(m K) of tunnelling, which was calculated again with the walls' scattering added to the modes' widths. The values by axis within one grain include tunnelling.", "Tunnelling isn't calculated again for the mean values without four-phonon scattering and with one isotope of each element, but is held at 0.27 W/(m K).", "By the fitted force constants, the lowest optical mode at Γ is 94 cm⁻¹, with 79% of its kinetic energy on Co (32% on Co2 and 29% on Co1); and the lowest mode of the waves that double the cell, at q = (0, 0, 1/2), is 50 cm⁻¹, moving the atoms mostly along b, with 62% of its kinetic energy on Co (41% on Co3 and 21% on Co1), 24% on O (12% on O2 and 12% on O1) and 12% on Cl. A mode can be low because its atoms are heavy, so these shares needn't show which atom is held most loosely.", "A separate calculation of its harmonic spectrum, by frozen waves, found no imaginary mode at its own wavevectors.", "The remaining notes are on the crystal's structure and ground state.", "The crystal's structure is within 0.1 Å of space group R-3m.", "The crystal's relaxation began in space group R-3m with 18 atoms in the primitive cell, and didn't keep that symmetry.", "The magnetic order is undecided, since the lowest states are too close to rank with confidence."]}, "run_times": {"this_property": ["Drawing of randomly displaced supercells: 2 s on 4 vCPUs (AMD EPYC).", "r²SCAN+U single point, 76 runs (spin-polarised): from 21 s (72 atoms, 4 k-points) to 4.7 min (90 atoms, 2×2×2 k-mesh) on 16 vCPUs (AMD EPYC), summing to 93 min.", "r²SCAN+U single point, 4 runs (54 atoms, 4 k-points, spin-polarised): 47 s to 4.5 min each on 4 vCPUs (AMD EPYC), summing to 8.0 min.", "r²SCAN+U single point, 2 runs (90 atoms, 4 k-points, spin-polarised): 16 to 18 min each on 16 vCPUs (AMD EPYC).", "PBEsol+U single point, 4 runs (18 atoms, spin-polarised): from 7 s (24 k-points, light settings) to 12 s (48 k-points) on 4 vCPUs (AMD EPYC), summing to 38 s.", "PBEsol+U single point (18 atoms, 192 k-points, spin-polarised): 12 s on 16 vCPUs (AMD EPYC).", "PBEsol+U search for the lowest filling of the orbitals, 2 runs (18 atoms, 16 k-points, spin-polarised, light settings): 7 to 28 s each on 4 vCPUs (AMD EPYC).", "PBEsol+U relaxation (18 atoms, 48 k-points, spin-polarised, 6 steps): 12 s on 16 vCPUs (AMD EPYC).", "PBEsol+U single point with band energies, 2 runs (18 atoms, 192 k-points, spin-polarised): 13 s (bands at 28 k-points) and 17 s (bands at 116 k-points) on 16 vCPUs (AMD EPYC).", "PBEsol+U DFPT permittivity and Born charges with their ground state (18 atoms, 80 k-points, further k-points of its own for the field's response, spin-polarised): 3.0 min on 16 vCPUs (AMD EPYC).", "phono3py and our own script, phonon Boltzmann transport with three-phonon scattering and randomly sampled four-phonon processes, after a fit of force constants to given forces (18 atoms, 490 three-phonon q-points): 27 min on 16 vCPUs (Intel Xeon).", "Together these used 43 vCPU-hours."]}}